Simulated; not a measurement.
{"formula": "Y6GeS4", "space_group": "Cmcm", "property": "plasma frequency and Fermi velocity", "method": {"name": "r²SCAN", "program": "The DFT code and BoltzTraP2 26.3.1", "known_error": "In our tests on 28 metals, its plasma frequencies missed the measured ones by 13% in the median and were mostly too high, most of all in the magnets Fe and FeSn, at 1.7 and 2.6 times the measured."}, "notes": ["BoltzTraP2 interpolated the bands from 1460 irreducible k-points. The sums over the Fermi surface are at 300 K, without spin–orbit coupling. The plasma frequency is Drude's, unscreened. All electrons are taken to have one mean free path λ, which isn't calculated. Correlations that make electrons heavier are left out."], "values": {"plasma_frequency_eV": 2.22, "rms_fermi_velocity_1e5_m_per_s": 3.26, "resistivity_times_mean_free_path_1e-16_ohm_m2": 36.5, "lowest_plasma_frequency_eV": 1.73, "highest_plasma_frequency_eV": 2.53, "resistivity_times_mean_free_path_along_best_axis_1e-16_ohm_m2": 29.6, "resistivity_times_mean_free_path_along_worst_axis_1e-16_ohm_m2": 49.9}, "structure": {"cell": {"a": 3.957, "b": 12.801, "c": 19.808}, "sites": [["Y", "4a", 0, 0, 0], ["Y", "4c", 0, 0.1698, 0.25], ["Y", "8f", 0, 0.2723, 0.5854], ["Y", "8f", 0, 0.4513, 0.165], ["Ge", "4c", 0, 0.8345, 0.25], ["S", "8f", 0, 0.0905, 0.124], ["S", "8f", 0, 0.3621, 0.0402]], "relaxed_in": "r²SCAN", "starting_structure": "a calculated one from the Alexandria database"}, "ground_state": {"method": "r²SCAN", "program": "dft", "energy_above_hull_meV_per_atom": 24, "magnetic_order": "none"}, "notes_on_the_results": {"notes": ["The plasma frequency is 2.53 eV along b, 2.34 along a and 1.73 along c, with a root mean square of 2.22. On their own k-mesh, these sums have 0.41 states per eV and atom at the Fermi level.", "The resistivity times λ is 29.6 × 10⁻¹⁶ Ω m² along b, 35.1 along a and 49.9 along c, with a harmonic mean of 36.5."]}, "run_times": {"this_property": ["r²SCAN single point with band energies, 10 runs (22 atoms, 90 k-points): from 21 s (bands at 44 k-points) to 73 s (bands at 730 k-points) on 16 vCPUs (AMD EPYC), summing to 8.2 min.", "BoltzTraP2, band interpolation and Boltzmann transport, 5 runs (22 atoms): from 2 s (9 bands, 44 irreducible k-points) to 11 s (10 bands, 1,460 irreducible k-points) on 4 vCPUs, summing to 25 s.", "Together these used 2.2 vCPU-hours."]}}